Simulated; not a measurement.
{"title": "SiH₂Cl* → SiHCl* + H*, at the two atoms of one dimer (Si–SiH₂Cl and Si–Cl) on Si₀.₅Ge₀.₅(001)-2×1, strained to the lattice of Si (−2.0%)", "sort": "decomposition of an adsorbed fragment", "process": "epitaxy on Si₀.₅Ge₀.₅ from the vapour, or its doping, pretreatment or contamination", "equation": "SiH₂Cl* → SiHCl* + H*", "surface": "Si₀.₅Ge₀.₅(001)-2×1, strained to the lattice of Si (−2.0%): rows of dimers, eight to a cell. It is clean but for the reacting site. The site is the two atoms of one dimer (Si and Si), of which the first bears SiH₂Cl and the second Cl. In the equation, * marks a group on the surface.", "series": [{"series": "decomposition of an adsorbed fragment, as the crystal changes (reaction: SiH₂Cl* → SiHCl* + H*; face: (001)-2×1; cover of the other sites: none; other atom's group: Cl; strain: that of growth on Si; at the two atoms of one dimer (Si–SiH₂Cl and Si–Cl))", "what_changes": "the crystal", "here": "Si₀.₅Ge₀.₅"}, {"series": "decomposition of an adsorbed fragment, as the reaction changes (crystal: Si₀.₅Ge₀.₅; face: (001)-2×1; cover of the other sites: none; site: the two atoms of one dimer; other atom's group: Cl; strain: that of growth on Si)", "what_changes": "the reaction", "here": "SiH₂Cl* → SiHCl* + H*, at the two atoms of one dimer (Si–SiH₂Cl and Si–Cl)"}], "method": {"slab": "The slab has 7 atomic layers, and was built, before its strain, at the weighted mean of the r²SCAN+rVV10 lattice constants of Si and Ge. Its atoms are in one fixed random arrangement, apart from the site's, and other arrangements would give other values. Its lowest two layers are held, as is the underside's ending of H. The top's reconstruction and cover were chosen, and weren't tested against others. For this record DFT relaxed all but the 64 held atoms of the slab's 149 (Ge₅₅Si₅₈H₃₄Cl₂), in a periodic cell of 15.37 by 15.37 Å at 90° (2.36 nm²) that is 25 Å high.", "dft": "Plane-wave PAW DFT in our DFT code, with a cutoff of 510 eV (around which the plane waves fade out), the single k-point (0.25, 0.25), Gaussian smearing of 0.02 eV and a dipole correction. Structures were converged on r²SCAN+rVV10's own forces, to 0.03 eV/Å unless a doubt says otherwise, by our optimiser, in which a learned potential only chooses the next point. Each energy is then a single point with a search for lower electronic states, magnetic ones included. The values in HSE06-D3(BJ), rev-vdW-DF2 and RPBE are such single points on r²SCAN+rVV10's structures, and not those methods' own minima or saddles. RPBE has no dispersion term, so can put a state that dispersion binds, as it does a large adsorbed molecule, far too high.", "search": "Paths were searched with the potential PET-MAD (PET-MAD-S 1.6, learned from r²SCAN without spin), with D3(BJ) added. From 13 choices of reacting atoms it relaxed 104 poses with the bonds half made, tried to climb from 17 of them to saddles, and drove the bonds from 10 other starts, and found 9 paths, repeats included. The choices were of these sorts: the group's H moves to a surface Ge atom that is two bonds from its site, and its Si atom bonds to a surface Si atom that is bonded to its site; the group's H moves to a surface Ge atom that is two bonds from its site, and its Si atom bonds to a surface Si atom that is two bonds from its site; the group's H moves to a surface Ge atom that is two bonds from its site, and its Si atom bonds to a surface Si atom that is three or more bonds from its site; the group's H moves to a surface Si atom that is two bonds from its site, and its Si atom bonds to a surface Si atom that is bonded to its site; the group's H moves to a surface Si atom that is two bonds from its site, and its Si atom bonds to a surface Ge atom that is two bonds from its site; the group's H moves to a surface Si atom that is two bonds from its site, and its Si atom bonds to a surface Si atom that is three or more bonds from its site; the group's H moves to a surface Si atom that is three or more bonds from its site, and its Si atom bonds to a surface Si atom that is bonded to its site; the group's H moves to a surface Si atom that is three or more bonds from its site, and its Si atom bonds to a surface Ge atom that is two bonds from its site; and 2 more. 3 of the lowest paths were then tried in DFT. The record gives one that runs downhill from the gas if there is one, and otherwise the lowest, preferring those without side reactions. Each saddle has a negative curvature in DFT, and was followed down on both sides. A lower path, or another reaction altogether, may exist.", "zero_point_terms": "They are harmonic, from the vibrations of 13 atoms at and around the reacting bonds, with all the others held. Each is for r²SCAN+rVV10's own states, and needn't suit a method whose value is between others.", "warnings": "The optimiser's points go through the program's interface for dynamics, which can warn of a trajectory's energy whenever the search jumps to an unrelated structure. A real change of electronic state at a given structure shows against its single point, and is then listed as a doubt."}, "known_errors": ["This sort of step missed our check against measurements. Against a barrier that we estimated from the measured lifetime of SiH₃ on Si(001) and an assumed prefactor, with zero-point terms added and the lowest of our mechanisms, r²SCAN+rVV10 was 0.34 eV too low (36% of its size). On the same structures the error was 0.34 eV (37%) in HSE06-D3(BJ), 0.53 eV (56%) in rev-vdW-DF2, 0.40 eV (43%) in RPBE.", "In 94 random steps of this kind, a second search with two to four times the tries found a path more than 0.1 eV lower, or one with no barrier, in 6, where barriers averaged 1.0 eV. Six slower ones hadn't ended, and neither search can find a mechanism that wasn't among its routes.", "On our structures, mostly of non-metals, VASP's single points repeated 133 of r²SCAN+rVV10's barriers to 0.008 eV on average (1% of their mean size), and 159 reaction energies to 0.012 eV (1%). A finer k-mesh moved such values by under 0.01 eV on average (under 1%), and by 0.17 eV at most.", "Energies are electronic ones, extrapolated to no smearing, with no zero-point, thermal or entropy terms and no spin–orbit coupling. They hold for this slab and coverage, and the slab's size wasn't varied for this case."], "doubts": ["Some of these results are doubtful; see the notes after them."], "reacting_bonds": {"site_and_mechanism": "the group's H moves to a surface Si atom that is two bonds from its site, and its Si atom bonds to a surface Ge atom that is two bonds from its site", "bonds_to_form": ["H148–Si15", "Si146–Ge7"], "bonds_to_break": ["Si146–H148"]}, "outcome": "One saddle was found on the path.", "values": [{"quantity": "barrier", "definition": "The energy of the saddle less that of the surface before the step. The path itself starts 0.12 eV above the latter, and no barrier between those two was calculated.", "eV": {"r²SCAN+rVV10": 0.92, "HSE06-D3(BJ)": 1.04, "rev-vdW-DF2": 0.79, "RPBE": 0.77}, "agreement": "The slab's 3 methods with dispersion span 0.25 eV, or 27% of r²SCAN+rVV10's value.", "zero_point_term_to_add_eV": {"r²SCAN+rVV10": -0.04}}, {"quantity": "reverse barrier", "definition": "The energy of the saddle less that of the path's end.", "eV": {"r²SCAN+rVV10": 1.12, "HSE06-D3(BJ)": 1.05, "rev-vdW-DF2": 0.58, "RPBE": 0.62}, "agreement": "The slab's 3 methods with dispersion span 0.54 eV, or 48% of r²SCAN+rVV10's value.", "zero_point_term_to_add_eV": {"r²SCAN+rVV10": -0.04}}, {"quantity": "reaction energy", "definition": "The energy of the path's end less that of the surface before the step. It's negative where the step releases energy. The product is the minimum in which this path ends, relaxed again from a start with unpaired spins, and may not be the lowest.", "eV": {"r²SCAN+rVV10": -0.2, "HSE06-D3(BJ)": -0.01, "rev-vdW-DF2": 0.21, "RPBE": 0.15}, "agreement": "The slab's 3 methods with dispersion disagree on the sign, and span 0.41 eV, or 205% of r²SCAN+rVV10's value. RPBE, without dispersion, has the opposite sign to r²SCAN+rVV10.", "zero_point_term_to_add_eV": {"r²SCAN+rVV10": 0.0}}, {"quantity": "reaction energy to the lowest product found", "definition": "The same equation's energy, to the lowest product of a separate search over sites and conformers, which was built by rule and relaxed by DFT. No path to that product was calculated. This case's series take this value. Its route or site, before it relaxed: the group's Si atom bridges to a Si atom of the next dimer along the row, and what it loses takes that dimer's other atom. In it Si15 is bonded to Si27, Si31, Si146 and Ge16; Ge16 is bonded to H148, Ge28, Si15 and Ge32; Si146 is bonded to H149, Cl147, Si15 and Si11; H148 is bonded to Ge16.", "eV": {"r²SCAN+rVV10": -0.65, "HSE06-D3(BJ)": -0.57, "rev-vdW-DF2": -0.49, "RPBE": -0.56}, "agreement": "The slab's 3 methods with dispersion agree on the sign, and span 0.16 eV, or 25% of r²SCAN+rVV10's value. RPBE, without dispersion, has the same sign as r²SCAN+rVV10."}], "rate_constants": {"about": "log₁₀ of rates in s⁻¹ over one saddle at one site, by harmonic transition-state theory. Each takes its method's energies, and r²SCAN+rVV10's quantum vibrations of the atoms that the zero-point terms cover, with those under 50 cm⁻¹ raised to that. The spread is that of the methods with dispersion. It isn't the whole error, since tunnelling, other paths, anharmonic motion and the other atoms' entropy are left out. None is given where a barrier is too low for the theory, or from a molecule that the method binds by under 3kT. They haven't been checked against measurements, and aren't rates of growth or etching.", "tables": [{"of": "From the surface before the step over the saddle.", "rates": [{"celsius": 400, "log10_per_second": {"r²SCAN+rVV10": 5.9, "HSE06-D3(BJ)": 5.0, "rev-vdW-DF2": 6.9, "RPBE": 7.0}, "spread_in_decades": 1.9}, {"celsius": 600, "log10_per_second": {"r²SCAN+rVV10": 7.4, "HSE06-D3(BJ)": 6.8, "rev-vdW-DF2": 8.2, "RPBE": 8.3}, "spread_in_decades": 1.4}, {"celsius": 800, "log10_per_second": {"r²SCAN+rVV10": 8.4, "HSE06-D3(BJ)": 7.9, "rev-vdW-DF2": 9.0, "RPBE": 9.1}, "spread_in_decades": 1.1}, {"celsius": 1000, "log10_per_second": {"r²SCAN+rVV10": 9.1, "HSE06-D3(BJ)": 8.6, "rev-vdW-DF2": 9.6, "RPBE": 9.7}, "spread_in_decades": 1.0}]}, {"of": "Backwards from the path's end over the saddle.", "rates": [{"celsius": 400, "log10_per_second": {"r²SCAN+rVV10": 5.1, "HSE06-D3(BJ)": 5.6, "rev-vdW-DF2": 9.2, "RPBE": 8.8}, "spread_in_decades": 4.1}, {"celsius": 600, "log10_per_second": {"r²SCAN+rVV10": 7.0, "HSE06-D3(BJ)": 7.4, "rev-vdW-DF2": 10.1, "RPBE": 9.9}, "spread_in_decades": 3.1}, {"celsius": 800, "log10_per_second": {"r²SCAN+rVV10": 8.2, "HSE06-D3(BJ)": 8.5, "rev-vdW-DF2": 10.7, "RPBE": 10.5}, "spread_in_decades": 2.5}, {"celsius": 1000, "log10_per_second": {"r²SCAN+rVV10": 9.0, "HSE06-D3(BJ)": 9.3, "rev-vdW-DF2": 11.2, "RPBE": 11.0}, "spread_in_decades": 2.2}]}]}, "notes": ["The path was built on another form of the surface, to which the potential relaxed it. In DFT that lies 0.11 eV below the prepared one, whose place it takes as the reference.", "Where two minima follow each other on the path, the saddle between them wasn't located. They can differ in conformation or in bonding.", "The first search's path had its top at +0.93 eV from the surface before the step in r²SCAN+rVV10, and a saddle at which none of the step's bonds was clearly changing. So the search was repeated from another seed. That gave a path whose saddles and end reach +0.92 eV, and whose last energy, with any further reactions, is -0.20 eV. It was less sound or not clearly better, so this record gives the first. The first's last energy is -0.20 eV.", "Some of this surface's bare mixed dimers have Si up, as a row's tilts were started alternating. ", "HSE06-D3(BJ)'s values are less sure, since the program warned of the surface before the step, the saddle and the path's end (dispersion reference change)."], "states": {"about": "All of these are r²SCAN+rVV10's, unless a key names another method. An atom's number is its place in the cell, and a bonded neighbour is any atom within about 1.3 times the sum of the covalent radii, which at a saddle can be a mere contact. Energies count from the surface before the step, with any arriving gas far away. An imaginary wavenumber is from DFT's curvature along a direction that the optimiser's model gave, so its size is a lower limit. Stiff vibrations are the harmonic ones above 1300 cm⁻¹, of the atoms around the reacting bonds alone. Bader's charges are left out where their basins were doubtful, and on a slab with covalent bonds between like atoms, where their signs can mislead. Löwdin's are on another scale, and are too positive by the electrons that their orbitals miss, as their mean shows. Atoms' moments are Hirshfeld's. A slab's gap and edges are those of the whole thin slab at its k-points, surface states and underside included, so they aren't the material's own. Those points omit Γ, so they can overstate even the slab's gap, and serve only to compare states. The dipole is the whole cell's, and is positive where its positive end is on top.", "in_order": [{"state": "the surface before the step", "is": "a minimum", "energy_eV": 0.0, "lengths_Å": {"H148–Si15": 5.6, "Si146–Ge7": 4.39, "Si146–H148": 1.48}, "stiff_vibrations_per_cm": [2222, 2236], "bonded_neighbours_Å": {"Ge7": "Si8 2.42, Ge19 2.52, Ge23 2.52", "Si15": "Si31 2.38, Si27 2.39, Ge16 2.38", "Si146": "H149 1.48, H148 1.48, Cl147 2.08, Si11 2.33", "H148": "Si146 1.48"}, "loewdin_charges_e": {"Ge7": -0.11, "Si15": -0.11, "Si146": 0.64, "H148": -0.06, "mean of all atoms": 0.04}, "gap_eV": {"r²SCAN+rVV10": 0.83, "HSE06-D3(BJ)": 1.21}, "band_edges_from_the_vacuum_eV": {"r²SCAN+rVV10": {"highest_filled": -5.29, "lowest_empty": -4.46}, "HSE06-D3(BJ)": {"highest_filled": -5.45, "lowest_empty": -4.23}}, "dipole_e_Å": -0.26}, {"state": "the path's start", "is": "a minimum", "energy_eV": 0.12, "lengths_Å": {"H148–Si15": 3.88, "Si146–Ge7": 4.68, "Si146–H148": 1.48}}, {"state": "the saddle", "is": "a saddle", "energy_eV": 0.92, "lengths_Å": {"H148–Si15": 1.51, "Si146–Ge7": 4.73, "Si146–H148": 3.19}, "angles_deg": {"Si146–H148–Si15": 102, "H148–Si146–Ge7": 153}, "imaginary_wavenumber_per_cm": 28, "stiff_vibrations_per_cm": [2068, 2206], "bonded_neighbours_Å": {"Ge7": "Si8 2.43, Ge23 2.51, Ge19 2.53", "Si15": "H148 1.51, Si31 2.35, Si27 2.35, Ge16 2.51", "Si146": "H149 1.48, Cl147 2.02, Si11 2.24", "H148": "Si15 1.51"}, "loewdin_charges_e": {"Ge7": -0.12, "Si15": 0.14, "Si146": 0.72, "H148": -0.07, "mean of all atoms": 0.04}, "gap_eV": {"r²SCAN+rVV10": 0.4, "HSE06-D3(BJ)": 0.69}, "dipole_e_Å": -0.04}, {"state": "intermediate 1", "is": "a minimum", "energy_eV": 0.72, "lengths_Å": {"H148–Si15": 1.5, "Si146–Ge7": 3.55, "Si146–H148": 4.6}, "other_bonds_since_the_reactants": "Ge23–Si146 formed"}, {"state": "the path's end", "is": "a minimum", "energy_eV": -0.2, "lengths_Å": {"H148–Si15": 1.49, "Si146–Ge7": 2.45, "Si146–H148": 5.71}, "stiff_vibrations_per_cm": [2147, 2170], "bonded_neighbours_Å": {"Ge7": "Si8 2.42, Si146 2.45, Ge23 2.45, Ge19 2.50", "Si15": "H148 1.49, Si31 2.35, Si27 2.36, Ge16 2.45", "Si146": "H149 1.49, Cl147 2.06, Si11 2.39, Ge7 2.45", "H148": "Si15 1.49"}, "loewdin_charges_e": {"Ge7": -0.04, "Si15": 0.18, "Si146": 0.56, "H148": -0.04, "mean of all atoms": 0.04}, "moments_muB": {"cell": 0.0, "Si8": 0.6, "Ge16": -0.55}, "gap_eV": {"r²SCAN+rVV10": 0.75, "HSE06-D3(BJ)": 1.11}, "dipole_e_Å": -0.35}]}, "structures": {"about": "Positions in Å of the reacting groups and the atoms that hold them, with the vacuum along +z. The slab is periodic in its plane, so two bonded atoms may be printed a cell apart. The minima and saddles are r²SCAN+rVV10's.", "the path's start": "Ge7 8.29 3.82 15.81; Si8 10.53 3.81 14.88; Si11 8.43 7.75 15.28; Si15 8.86 11.54 14.83; Ge16 11.12 11.58 15.67; Ge19 7.78 2.01 14.15; Ge23 7.82 5.70 14.20; Si27 7.84 9.62 14.00; Si31 7.81 13.44 14.01; Si146 7.54 8.17 17.40; Cl147 7.84 6.59 18.68; H148 8.17 9.38 17.98; H149 6.08 8.40 17.28", "the saddle": "Ge7 8.31 3.79 15.82; Si8 10.55 3.80 14.88; Si11 8.49 7.74 15.09; Si15 8.56 11.50 15.31; Ge16 11.03 11.57 15.74; Ge19 7.79 1.98 14.14; Ge23 7.81 5.58 14.15; Si27 7.85 9.71 13.96; Si31 7.84 13.35 14.04; Si146 7.46 8.29 17.00; Cl147 8.00 7.82 18.89; H148 7.76 11.44 16.58; H149 6.13 8.95 17.05", "the path's end": "Ge7 8.50 4.07 15.43; Si8 10.91 3.86 15.29; Si11 8.44 7.56 15.30; Si15 8.43 11.53 15.32; Ge16 10.88 11.55 15.31; Ge19 7.73 2.01 14.25; Ge23 7.89 5.80 13.79; Si27 7.81 9.57 14.16; Si31 7.83 13.40 14.03; Si146 7.63 5.89 16.81; Cl147 8.00 5.97 18.84; H148 7.87 11.60 16.70; H149 6.15 5.85 16.63"}, "notes_on_the_results": {"doubts": ["A further relaxation, which began with an unpaired electron on each lone dangling bond, lowered the path's end by 0.12 eV in r²SCAN+rVV10, and the values use that form. The way to it wasn't calculated, and any other state with two such bonds may be too high by about as much.", "The program warned of the lowest product in HSE06-D3(BJ) (dispersion reference change).", "At the saddle none of the step's own bonds is clearly forming or breaking: each is either well beyond a bond's length or little changed by the unstable mode, in which Cl147 moves most. So it's either a very loose saddle or that of another motion on the way, such as a group's turning. Values that rest on it are this path's, and a better path may lie lower."]}, "run_times": ["relaxations with the learned potential PET-MAD and D3(BJ) (149 atoms): 144 s on 8 vCPUs (AMD EPYC).", "r²SCAN+rVV10 relaxation in our DFT code, with the learned potential PET-MAD choosing the steps, 27 runs (149 to 151 atoms): 59 to 561 s each on 16 vCPUs (AMD EPYC, Intel Xeon).", "r²SCAN+rVV10 single point in our DFT code, with a search for lower electronic states, 32 runs (149 atoms): 190 to 1,203 s each on 16 vCPUs (AMD EPYC, AMD EPYC 9755, Intel Xeon, Intel Xeon 6975P-C).", "search for the step's paths with the learned potential PET-MAD and D3(BJ), 2 runs (149 atoms): 2,970 to 4,842 s each on 16 vCPUs (AMD EPYC, Intel Xeon).", "r²SCAN+rVV10 search for saddles and their ends in our DFT code, with the learned potential PET-MAD choosing the steps, 2 runs (149 atoms): 3,130 to 3,152 s each on 16 vCPUs (Intel Xeon).", "rev-vdW-DF2 single point in our DFT code, with a search for lower electronic states, 3 runs (149 atoms): 105 to 260 s each on 16 vCPUs (AMD EPYC, AMD EPYC 9755, Intel Xeon).", "RPBE single point in our DFT code, with a search for lower electronic states, 3 runs (149 atoms): 116 to 140 s each on 16 vCPUs (AMD EPYC, Intel Xeon 6975P-C).", "HSE06-D3(BJ) single point in our DFT code, with a search for lower electronic states, 3 runs (149 atoms): 30 to 42 s each on one H100.", "rev-vdW-DF2 single points on 2 structures in our DFT code, with a search for lower electronic states, 2 runs (149 atoms): 429 to 573 s each on 16 vCPUs (AMD EPYC).", "RPBE single points on 2 structures in our DFT code, with a search for lower electronic states, 2 runs (149 atoms): 385 to 461 s each on 16 vCPUs (AMD EPYC, Intel Xeon).", "HSE06-D3(BJ) single points on 2 structures in our DFT code, with a search for lower electronic states, 2 runs (149 atoms): 58 to 67 s each on one H100.", "r²SCAN+rVV10 force constants by finite differences in our DFT code, 6 runs (149 atoms): 1,237 to 7,288 s each on 16 vCPUs (AMD EPYC, Intel Xeon).", "search for the lowest product with the learned potential PET-MAD and D3(BJ) (149 atoms): 615 s on 16 vCPUs (AMD EPYC)."]}